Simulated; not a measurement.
{"formula": "La2Y", "space_group": "R-3m", "property": "optical response and colour of a metal", "method": {"name": "r²SCAN", "program": "dft", "known_error": "In our tests on 21 metals, its reflectance near 633 nm missed the measured one by 4 percentage points in the median, but by 19 to 28 in copper, TiN and AuAl₂, and in an earlier test by 38 in VN."}, "notes": ["The spectrum is that of independent particles, without local fields or spin–orbit coupling. The free electrons' damping isn't calculated, but taken as 0.1 eV. The transitions between bands are smeared by 0.1 eV, and their lifetimes, which would smooth peaks and dips, are left out.", "A reflectance is a flat surface's at normal incidence, and the colour is that of its mirror reflection in daylight. They and ε are means over polarisations. The film is free-standing and has that mean ε, and the sunlight is AM1.5G. The sphere is far smaller than the wavelength, and a value for a range is a mean over photon energy.", "These are the figures of the magnetic order that is given, and can change much with that order. The plasma energy and colour can be far off if the moments are false. r²SCAN misplaces the f levels of La, so the transitions from or to them are unreliable.", "The lowest plasmon is taken as the first energy at which ε₁ rises through zero with an ε₂ under 2, or under 5 if that zero is sharp. The strongest peak of energy loss can lie far higher. Over 8 eV ε₁ often grazes zero, so the plasmon can be many eV wide, and another zero could have counted. Its energy hasn't been tested against measurement."], "caution": "The crystal's structure or ground state is in some doubt; see the notes after the results.", "structure": {"cell": {"a": 3.744, "c": 27.166}, "sites": [["La", "6c", 0, 0, 0.2229], ["Y", "3a", 0, 0, 0]], "relaxed_in": "r²SCAN", "starting_structure": "a calculated one from the Alexandria database"}, "values": {"unscreened_plasma_energy_of_free_electrons_eV": 3.22, "least_unscreened_plasma_energy_over_polarisations_eV": 3.15, "polarisation_of_plasmon_and_onset": "none, as they are those of the mean ε", "lowest_plasmon_eV": 9.63, "interband_onset_eV": null, "reflectance_percent": {"450 nm": 66, "550 nm": 70, "633 nm": 68, "650 nm": 68}, "permittivity_at_633_nm": {"ε1": -13, "ε2": 23}, "interband_ε2": {"0.5 eV": 82, "0.75 eV": 59, "1 eV": 47, "1.25 eV": 40, "1.5 eV": 35, "2 eV": 22, "3 eV": 8.3, "5 eV": 3.1}, "plasmonic_quality_−ε1/ε2_at_633_nm": 0.57, "colour_CIELAB": {"L*": 86, "a*": -1, "b*": 3, "C*": 3}, "sunlight_absorbed_by_an_opaque_piece_percent": 32, "daylight_through_a_10_nm_film_percent": 22, "width_of_hyperbolic_range_eV": 0.0, "absorption_of_a_small_sphere_in_water_um2_per_um3": {"400 to 700 nm": 17, "700 to 1350 nm": 3.8}, "mean_interband_ε2_from_800_to_2500_nm": 50}, "ground_state": {"method": "r²SCAN", "program": "dft", "energy_above_hull_meV_per_atom": 47, "magnetic_order": "ferromagnetic"}, "notes_on_the_results": {"notes": ["The free electrons' plasma energy is 3.22 eV (3.1 across c and 3.4 along c). With the transitions between bands, the lowest plasmon lies at 9.63 eV, where the mean ε₁ rises through zero and ε₂, with the free electrons' part, is 0.87.", "The mean ε₂ of the transitions between bands is already over 1 at 0.3 eV, the lowest energy that is looked at, so no onset is given. A clear window, in which it stays under 1 just above the plasmon, is looked for only where the plasmon lies under 5 eV.", "At 633 nm, depending on the polarisation, it reflects 67% across c and 70% along c, a contrast of 3 points.", "The absorption of a small sphere of it in water has no strong, clear peak between 0.5 and 5 eV, but rises to 170 μm² per μm³ by 5 eV. The sphere's plasmon needs ε₁ near −3.5 and a small ε₂.", "The remaining notes are on the crystal's structure and ground state.", "Another structure of this formula, one from Alexandria in space group Immm, lies 9 meV per atom below the crystal.", "DFT often gives a metal weak moments that the real one lacks, so this one's may not be real."]}, "run_times": {"this_property": ["r²SCAN single point with independent-particle optics (3 atoms, 3,136 k-points, 77 bands, k·p interpolation between the k-points, spin-polarised): 1.7 min on 16 vCPUs (Intel Xeon)."]}}